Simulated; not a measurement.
{"formula": "Ca2Si2O5(OH)2·H2O", "space_group": "Fdd2", "property": "relaxed structure and formation energy", "method": {"name": "r²SCAN", "program": "dft", "known_error": "On oxides and halides in our tests, it missed measured formation enthalpies by 0.07 eV per atom and volumes by 1% on average. Its competing phases and elements may have used any of our builds. Put on one zero, their energies agreed within 0.13 meV per atom in nine of ten, but about one magnetic run in fifty ended in another state."}, "notes": ["The hull is built from a list of measured and predicted phases of these elements, in the same method. Most of those were relaxed by a learned potential and then loosely by DFT, which in a few left the potential's cell as it was.", "The formation energy leaves out zero-point energy, which matters with so much hydrogen.", "A label such as H1 counts that element's sites, in the structure's order.", "Our list of phases has no other structure of this formula, so none was compared.", "The gap in r²SCAN is typically 20 to 30% too narrow, by our tests."], "structure": {"cell": {"a": 11.066, "b": 19.787, "c": 5.991}, "sites": [["Ca", "16b", 0.0895, 0.1743, 0], ["H", "16b", -0.0021, 0.1826, 0.4824], ["H", "16b", 0.047, 0.0294, 0.075], ["Si", "16b", 0.09, 0.0662, 0.4975], ["O", "8a", 0, 0, 0.4988], ["O", "8a", 0, 0, 0.9733], ["O", "16b", 0.0331, 0.124, 0.653], ["O", "16b", 0.0334, 0.2859, 0.8621], ["O", "16b", 0.1217, 0.0877, 0.2476]], "relaxed_in": "r²SCAN", "before_relaxation": {"source": "a measured one from the Crystallography Open Database", "space_group": "Fdd2", "cell": {"a": 11.119, "b": 19.776, "c": 5.99}, "sites": [["Ca", "16b", 0.0879, 0.1739, 0], ["H", "16b", 0.0078, 0.1923, 0.4897], ["H", "16b", 0.042, 0.023, 0.0574], ["Si", "16b", 0.0891, 0.066, 0.4978], ["O", "8a", 0, 0, 0.4967], ["O", "8a", 0, 0, 0.9717], ["O", "16b", 0.0314, 0.1234, 0.652], ["O", "16b", 0.0359, 0.2858, 0.8627], ["O", "16b", 0.1215, 0.0878, 0.2495]]}}, "values": {"formation_energy_eV_per_atom": -2.442, "energy_above_hull_meV_per_atom": 0, "cohesive_energy_eV_per_atom": 5.29, "band_gap_eV": 5.97, "gap_is_direct": true, "least_direct_gap_eV": 5.97, "density_g_per_cm3": 2.72, "volume_Å3_per_atom": 10.25, "magnetic_order": "none", "dimensions_of_bonding": 3, "is_polar": true, "nearest_neighbours_Å": {"H–O": 0.99, "Si–O": 1.59, "Ca–O": 2.29}, "neighbours": {"Ca": "8 O at 2.29 to 2.77 Å", "H1": "1 O at 1.01 Å, facing 1 O at 1.59 Å (O–H···O 171°)", "H2": "1 O at 0.99 Å, facing 1 O at 1.76 Å (O–H···O 175°)", "Si": "4 O at 1.59 to 1.67 Å [SiO₄ tetrahedron, angles 103 to 116°]", "O1": "2 Si at 1.65 Å (179° apart) and 2 Ca at 2.77 Å", "O2": "2 H at 0.99 Å (104° apart) and 2 Ca at 2.68 Å (Ca–O–Ca 120°)", "O3": "1 H at 1.59 Å (bonded to another atom), 1 Si at 1.60 Å and 2 Ca at 2.39 and 2.42 Å", "O4": "1 H at 1.01 Å, 1 Si at 1.67 Å and 2 Ca at 2.44 and 2.68 Å", "O5": "1 Si at 1.59 Å and 2 Ca at 2.29 and 2.42 Å"}, "shortest_distances_of_other_pairs_Å": {"Ca–Si": 3.14, "Si–Si": 3.29, "Ca–Ca": 3.7}, "lowest_mixture_of_other_formulas": [{"formula": "Ca3Si3O8(OH)2", "space_group": "P-1", "share_of_atoms": 0.75, "formation_energy_eV_per_atom": -2.906, "structure_is_from": "the Materials Project"}, {"formula": "H2O", "space_group": "Cmc2_1", "share_of_atoms": 0.25, "formation_energy_eV_per_atom": -1.045, "structure_is_from": "the Materials Project"}], "energy_above_that_mixture_meV_per_atom": -1}, "measured": ["Measured at an unlisted temperature: a = 11.119 Å, b = 19.776 Å and c = 5.990 Å (Ma et al., Chinese Science Bulletin, 1999; COD 9012893). The relaxed volume is 0.4% smaller. In the measured cell, the relaxed fractional coordinates put every atom but H within 0.03 Å of its measured place, and every H within 0.23 Å. A measured place of H is often rough, above all where it was found with X-rays, which hardly see H and put it too near the atom that it is bonded to.", "Measured: density 2.683 g/cm³ (suolunite).", "Measured: density 2.69 g/cm³ (suolunite, calculated from X-ray cell).", "Measured: volume 10.29 Å³/atom (diffraction)."], "notes_on_the_results": {"notes": ["DFT reaches this structure both by itself and after a learned potential has taken the relaxation's first steps. No distortion of lower symmetry was looked for, except any that an order of spins or orbitals brings, so the crystal may be unstable against one.", "Through its 8 O, Ca shares edges with 3 Ca and 3 Si, and corners with 2 Ca and 2 Si. Through its 4 O, Si shares edges with 3 Ca, and corners with 2 Ca and 1 Si (Si–O–Si 179°).", "The formation energy is relative to fcc Ca, H₂ molecules, diamond Si and O₂ molecules.", "The relaxed crystal is itself among the listed phases, one from the Materials Project, and the Materials Project or the COD lists a sample in its space group.", "No moments survive from a start with parallel spins.", "The band gap is direct, at Γ."]}, "run_times": {"relaxation_and_ground_state": ["The learned potential PET-MAD, first guess at the structure, which DFT may not use (32 atoms): 14 s on 4 vCPUs (Intel Xeon).", "r²SCAN single point, 2 runs (32 atoms, 32 k-points, spin-polarised): 27 s each on 4 vCPUs (AMD EPYC).", "r²SCAN single point (32 atoms, 160 k-points): 17 s on 16 vCPUs (AMD EPYC).", "r²SCAN relaxation, 2 runs (32 atoms): 10 s (20 k-points, 8 steps) and 11 s (32 k-points, 5 steps) on 16 vCPUs (AMD EPYC).", "r²SCAN single point with band energies (32 atoms, 32 k-points, bands at 44 k-points): 15 s on 16 vCPUs (AMD EPYC).", "r²SCAN single point with band energies (32 atoms, 32 k-points, bands at 4 k-points): 19 s on 4 vCPUs (AMD EPYC).", "Together these used 20 vCPU-minutes."]}}